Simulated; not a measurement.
{"formula": "Ga3AlAs4", "space_group": "P-43m", "property": "elastic stiffness", "method": {"name": "r²SCAN, from the stresses under strains of about 1% with the atoms relaxed, at 0 K", "program": "dft", "known_error": "In our tests of r²SCAN on semiconductors and insulators without moments, the bulk modulus was typically 6% from the measured one (167 crystals), and the shear modulus 4%, mostly too high (57)."}, "notes": ["The constants are the independent ones, in Voigt's notation.", "The first three moduli are a polycrystal's, as Hill's means of Reuss's and Voigt's bounds, and they give the sound speeds and the Debye temperature. The hydrostatic bulk modulus is a single crystal's, in the limit of zero pressure. The minimum conductivity is Cahill's estimate of what vibrations alone would carry in the same solid fully disordered, at high temperature, and isn't the crystal's.", "An elastically stable crystal can still have unstable vibrations.", "The remaining notes are on the crystal's structure and ground state.", "The gap in r²SCAN is typically 20 to 30% too narrow, by our tests."], "values": {"bulk_modulus_GPa": 73.2, "shear_modulus_GPa": 46.9, "young_modulus_GPa": 116, "poisson_ratio": 0.24, "elastically_stable": true, "elastic_constants_GPa": {"C11": 117, "C12": 51.4, "C44": 59.6}, "density_g_per_cm3": 4.88, "hydrostatic_bulk_modulus_GPa": 73.2, "bulk_modulus_bounds_GPa": [73.2, 73.2], "shear_modulus_bounds_GPa": [44.9, 48.9], "universal_anisotropy_index": 0.45, "bulk_over_shear_modulus": 1.56, "young_moduli_along_x_y_z_GPa": [85.5, 85.5, 85.5], "linear_compressibilities_along_x_y_z_per_TPa": [4.55, 4.55, 4.55], "longitudinal_sound_speed_km_per_s": 5.27, "transverse_sound_speed_km_per_s": 3.1, "mean_sound_speed_km_per_s": 3.43, "debye_temperature_K": 361, "minimum_lattice_thermal_conductivity_W_per_m_K": 0.79}, "structure": {"cell": {"a": 5.671}, "sites": [["Ga", "3c", 0, 0.5, 0.5], ["Al", "1a", 0, 0, 0], ["As", "4e", 0.2498, 0.2498, 0.2498]], "relaxed_in": "r²SCAN", "starting_structure": "an ordered model of a disordered alloy, made by putting other elements into a structure from the Materials Project or the Crystallography Open Database and relaxing it with the learned potential PET-OMat"}, "ground_state": {"method": "r²SCAN", "program": "dft", "energy_above_hull_meV_per_atom": 3, "magnetic_order": "none"}, "run_times": {"this_property": ["r²SCAN relaxation in a fixed cell for the elastic constants, 2 runs (8 atoms, 5×5×5 k-mesh, 5 steps): 24 to 25 s each on 4 vCPUs (AMD EPYC)."]}}